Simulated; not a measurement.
{"material": "amorphous Zr₀.₇Mg₀.₃O₁.₇ on GaN", "family": "amorphous insulators on GaN and silicon carbide", "design": {"channel": "GaN", "host": "Zr", "guest": "Mg", "share": 0.3, "nitrogen": 0}, "what": "one cell of amorphous Zr₀.₇Mg₀.₃O₁.₇", "formula": "Mg12Zr28O68", "method": "Quenched from the melt with the learned potential PET-MAD, which also gave the vibrations, and relaxed with its cell in r²SCAN (our DFT code). The gap with vibrations is from one snapshot, so its difference from the gap at rest is noisy. A gap is at Γ. It passes over one filled level for every 20 anions, and up to as many empty ones that are spread over fewer than ten atoms. The optical permittivity is from r²SCAN in VASP.", "check_against_measurements": {"summary": "Barriers for holes were compared with 18 photoemission values from three groups, mostly of simple oxides on GaN. A change of insulator within one group's values was 0.63 eV off, against 1.03 eV for predicting no change, but among the metal oxides alone it was hardly better than predicting no change. Barriers for electrons failed the same check (1.6 eV off, no better than no change), and oxynitrides, the interface's own dipole and the other properties are unchecked.", "properties": {"barrier for holes": {"bar": "missed, with an error in a change of 0.63 eV, where 0.5 was allowed and predicting no change gives 1.03", "least_change_taken_as_resolved": "0.65 eV"}}, "failed": {"barrier for electrons": "an error in a change of 1.63 eV, against a bar of 0.50 and 1.60 for predicting no change"}}, "caveats": ["The hybrid's gaps of these glasses can miss those of real films by about 2 eV either way. Silica's is 9.9 eV against a measured 8.9 (Afanas'ev and Stesmans, 2000), and MgO's barriers on GaN are 2.3 eV for holes and 0.1 for electrons, against a measured 1.2 and 2.8 (Supardan and colleagues, 2019)."], "caution": "Some of these results are doubtful; see the notes after them.", "quench_ps": 14.1, "partly_crystallised": false, "density_g_cm3": 4.703, "optical_permittivity_zz": 3.952, "gap_ev": {"r2scan": 4.336, "hse06": 5.413, "dielectric_dependent_pbe0": 6.2, "dielectric_dependent_pbe0_with_vibrations": 5.739}, "cations": {"Mg": {"anions_around": 4.75, "median_bond_angstrom": 2.016}, "Zr": {"anions_around": 6.25, "median_bond_angstrom": 2.112}}, "largest_force_left_ev_angstrom": 0.015, "structure_from_learned_potential": {"lattice_angstrom": [[11.207, 0.0, 0.0], [0.0, 11.207, 0.0], [0.0, 0.0, 11.207]], "sites_fractional": [["Zr", 0.6231, 0.1346, 0.5213], ["Mg", 0.102, 0.3727, 0.2362], ["Zr", 0.0075, 0.1157, 0.9332], ["O", 0.9017, 0.0265, 0.4673], ["Mg", 0.3296, 0.3259, 0.6482], ["O", 0.2171, 0.9378, 0.2569], ["Mg", 0.8146, 0.2304, 0.7725], ["Zr", 0.3385, 0.7815, 0.6626], ["O", 0.2526, 0.7346, 0.0822], ["O", 0.0183, 0.8168, 0.5238], ["O", 0.3934, 0.4938, 0.2666], ["Zr", 0.5847, 0.4356, 0.5657], ["O", 0.7214, 0.1005, 0.6645], ["O", 0.4597, 0.0576, 0.4895], ["O", 0.6678, 0.8518, 0.7972], ["O", 0.8272, 0.5384, 0.9919], ["Zr", 0.2982, 0.0491, 0.874], ["O", 0.7719, 0.798, 0.1006], ["Mg", 0.4631, 0.1669, 0.1161], ["Zr", 0.2933, 0.0597, 0.5746], ["Mg", 0.9941, 0.0091, 0.6212], ["Zr", 0.4989, 0.8865, 0.422], ["O", 0.3489, 0.1595, 0.7245], ["O", 0.2068, 0.4187, 0.3732], ["Zr", 0.9263, 0.7211, 0.661], ["O", 0.268, 0.9343, 0.7194], ["O", 0.921, 0.8866, 0.7296], ["Mg", 0.5063, 0.4734, 0.1233], ["Zr", 0.7187, 0.4875, 0.8482], ["O", 0.5799, 0.5669, 0.9762], ["O", 0.2486, 0.6433, 0.5832], ["O", 0.3485, 0.4938, 0.0246], ["O", 0.9939, 0.5563, 0.6146], ["O", 0.6997, 0.132, 0.881], ["O", 0.2914, 0.8798, 0.4934], ["Zr", 0.9049, 0.1671, 0.3542], ["O", 0.3534, 0.1914, 0.2506], ["Zr", 0.7851, 0.9802, 0.8013], ["O", 0.3204, 0.0489, 0.0678], ["Zr", 0.5327, 0.1967, 0.8225], ["Zr", 0.632, 0.712, 0.6724], ["O", 0.9463, 0.2923, 0.4722], ["O", 0.7791, 0.7671, 0.5549], ["O", 0.5297, 0.8266, 0.0625], ["O", 0.0356, 0.053, 0.1149], ["Zr", 0.7275, 0.2265, 0.0449], ["Zr", 0.1366, 0.8255, 0.3833], ["O", 0.4762, 0.7239, 0.7846], ["O", 0.1077, 0.4569, 0.8872], ["O", 0.5481, 0.3158, 0.415], ["O", 0.8703, 0.9847, 0.9659], ["Zr", 0.1902, 0.112, 0.1958], ["O", 0.191, 0.6704, 0.3241], ["O", 0.3378, 0.8709, 0.9319], ["O", 0.1705, 0.1886, 0.8888], ["O", 0.0411, 0.6742, 0.8179], ["O", 0.5008, 0.8278, 0.5961], ["O", 0.477, 0.9468, 0.2501], ["O", 0.4036, 0.4514, 0.5273], ["O", 0.7821, 0.6373, 0.753], ["O", 0.6636, 0.9695, 0.4575], ["Zr", 0.6475, 0.9184, 0.1725], ["O", 0.8123, 0.987, 0.2414], ["O", 0.9745, 0.8328, 0.2921], ["Zr", 0.3174, 0.5822, 0.4204], ["Zr", 0.1676, 0.788, 0.9217], ["Zr", 0.2477, 0.3446, 0.9525], ["O", 0.5488, 0.2721, 0.654], ["O", 0.5828, 0.3125, 0.1558], ["O", 0.4847, 0.0299, 0.8546], ["O", 0.2997, 0.2324, 0.4994], ["O", 0.653, 0.5353, 0.2256], ["O", 0.7887, 0.3894, 0.7119], ["Mg", 0.1224, 0.2746, 0.4949], ["Zr", 0.928, 0.8909, 0.1187], ["Zr", 0.1475, 0.5303, 0.7145], ["Zr", 0.8252, 0.8761, 0.4106], ["O", 0.6235, 0.0858, 0.1004], ["O", 0.6615, 0.8009, 0.3223], ["O", 0.8261, 0.2782, 0.2057], ["O", 0.1247, 0.9592, 0.9072], ["O", 0.0842, 0.5136, 0.1318], ["O", 0.1254, 0.0913, 0.5484], ["O", 0.3361, 0.4301, 0.7929], ["O", 0.5702, 0.5218, 0.7405], ["O", 0.5906, 0.6122, 0.527], ["Zr", 0.0017, 0.5704, 0.988], ["Mg", 0.5181, 0.8629, 0.8904], ["Mg", 0.8832, 0.4256, 0.5639], ["Zr", 0.4263, 0.5661, 0.8676], ["O", 0.0207, 0.75, 0.0359], ["O", 0.1586, 0.3765, 0.6379], ["O", 0.737, 0.4445, 0.4606], ["O", 0.7319, 0.1989, 0.3961], ["O", 0.2676, 0.6657, 0.8131], ["O", 0.888, 0.2505, 0.958], ["Mg", 0.2483, 0.5798, 0.1623], ["Mg", 0.5995, 0.6409, 0.3543], ["O", 0.1835, 0.2837, 0.1071], ["O", 0.4066, 0.2383, 0.952], ["Mg", 0.7049, 0.6371, 0.0857], ["Zr", 0.6923, 0.3613, 0.3011], ["Zr", 0.3592, 0.876, 0.1206], ["Zr", 0.3696, 0.3234, 0.3635], ["O", 0.4358, 0.7126, 0.3731], ["O", 0.0852, 0.2063, 0.3107], ["O", 0.6418, 0.3351, 0.918], ["O", 0.9409, 0.1113, 0.7642]]}, "structure_after_r2scan": {"lattice_angstrom": [[11.144, -0.049, -0.247], [-0.049, 11.183, 0.284], [-0.247, 0.284, 11.158]], "sites_fractional": [["Zr", 0.6243, 0.1404, 0.5212], ["Mg", 0.0724, 0.3457, 0.2086], ["Zr", 0.0186, 0.1276, 0.9491], ["O", 0.9137, 0.0214, 0.471], ["Mg", 0.3232, 0.328, 0.6424], ["O", 0.2265, 0.9269, 0.2744], ["Mg", 0.8148, 0.238, 0.7695], ["Zr", 0.3253, 0.7839, 0.6746], ["O", 0.2501, 0.7216, 0.1061], ["O", 0.9979, 0.7943, 0.5185], ["O", 0.4041, 0.5167, 0.2847], ["Zr", 0.5936, 0.4338, 0.5606], ["O", 0.7451, 0.1079, 0.6528], ["O", 0.4602, 0.0499, 0.4994], ["O", 0.6601, 0.8613, 0.7809], ["O", 0.8239, 0.5309, 0.9879], ["Zr", 0.3011, 0.0457, 0.889], ["O", 0.7767, 0.8, 0.0987], ["Mg", 0.4702, 0.1534, 0.1329], ["Zr", 0.2887, 0.0642, 0.5833], ["Mg", 0.9851, 0.0388, 0.6352], ["Zr", 0.5157, 0.9018, 0.413], ["O", 0.3559, 0.1626, 0.7267], ["O", 0.1942, 0.4029, 0.3276], ["Zr", 0.9195, 0.723, 0.671], ["O", 0.2732, 0.9398, 0.7361], ["O", 0.9154, 0.8947, 0.7217], ["Mg", 0.5085, 0.4772, 0.1226], ["Zr", 0.7106, 0.4889, 0.8434], ["O", 0.5805, 0.5716, 0.9667], ["O", 0.2611, 0.6363, 0.5939], ["O", 0.3567, 0.4748, 0.0193], ["O", 0.9826, 0.5564, 0.625], ["O", 0.7001, 0.1403, 0.8692], ["O", 0.2539, 0.8852, 0.5181], ["Zr", 0.9027, 0.1579, 0.3479], ["O", 0.3479, 0.2111, 0.2391], ["Zr", 0.7882, 0.9873, 0.8029], ["O", 0.3211, 0.0351, 0.0829], ["Zr", 0.5253, 0.1959, 0.8261], ["Zr", 0.6237, 0.7199, 0.6687], ["O", 0.9423, 0.2944, 0.4574], ["O", 0.7653, 0.7607, 0.5568], ["O", 0.538, 0.8198, 0.0788], ["O", 0.0426, 0.0386, 0.1214], ["Zr", 0.7309, 0.2366, 0.0413], ["Zr", 0.1341, 0.8121, 0.3953], ["O", 0.474, 0.7311, 0.7858], ["O", 0.1049, 0.4495, 0.8801], ["O", 0.5523, 0.3203, 0.4149], ["O", 0.8717, 0.9899, 0.9701], ["Zr", 0.1984, 0.0983, 0.2051], ["O", 0.2093, 0.6631, 0.3575], ["O", 0.3423, 0.8601, 0.9526], ["O", 0.1743, 0.1851, 0.8699], ["O", 0.0422, 0.6786, 0.8197], ["O", 0.4686, 0.7907, 0.5637], ["O", 0.4981, 0.9793, 0.2448], ["O", 0.4017, 0.4484, 0.5252], ["O", 0.773, 0.6461, 0.7634], ["O", 0.6718, 0.9714, 0.4702], ["Zr", 0.6638, 0.9265, 0.1674], ["O", 0.8237, 0.9932, 0.2464], ["O", 0.9753, 0.8228, 0.2921], ["Zr", 0.3738, 0.6161, 0.4445], ["Zr", 0.1727, 0.7838, 0.9377], ["Zr", 0.248, 0.3349, 0.9517], ["O", 0.558, 0.2677, 0.653], ["O", 0.5877, 0.3153, 0.1583], ["O", 0.4869, 0.0255, 0.8682], ["O", 0.3007, 0.2344, 0.4934], ["O", 0.6579, 0.5407, 0.2156], ["O", 0.7754, 0.3983, 0.7025], ["Mg", 0.1202, 0.2775, 0.4787], ["Zr", 0.9409, 0.8802, 0.1144], ["Zr", 0.1456, 0.5251, 0.7089], ["Zr", 0.8366, 0.8718, 0.4163], ["O", 0.6342, 0.0936, 0.0898], ["O", 0.6729, 0.8124, 0.3234], ["O", 0.8362, 0.2881, 0.202], ["O", 0.1261, 0.9545, 0.9232], ["O", 0.0784, 0.5031, 0.124], ["O", 0.1238, 0.1108, 0.5694], ["O", 0.3296, 0.4244, 0.789], ["O", 0.5634, 0.533, 0.7261], ["O", 0.566, 0.6089, 0.4934], ["Zr", 0.9993, 0.5624, 0.9764], ["Mg", 0.5188, 0.8568, 0.9002], ["Mg", 0.8889, 0.4241, 0.5561], ["Zr", 0.4217, 0.5614, 0.8637], ["O", 0.0178, 0.7392, 0.0365], ["O", 0.1534, 0.3834, 0.6186], ["O", 0.7401, 0.4519, 0.4568], ["O", 0.7277, 0.193, 0.3852], ["O", 0.2653, 0.6637, 0.8244], ["O", 0.889, 0.2594, 0.9573], ["Mg", 0.2243, 0.5671, 0.212], ["Mg", 0.6013, 0.6535, 0.3252], ["O", 0.1434, 0.253, 0.0799], ["O", 0.4005, 0.2238, 0.9585], ["Mg", 0.7108, 0.6395, 0.0741], ["Zr", 0.6989, 0.3633, 0.3002], ["Zr", 0.3697, 0.8561, 0.1449], ["Zr", 0.3607, 0.3397, 0.3581], ["O", 0.4396, 0.7536, 0.3196], ["O", 0.082, 0.1856, 0.31], ["O", 0.6281, 0.3389, 0.9159], ["O", 0.9431, 0.1207, 0.7789]]}, "notes_on_the_results": {"known_limit": "Against 12 measured cases on GaN and SiC, ten of this method's conduction edges were within about 0.8 eV, as often high as low. MgO's was about 3 eV too low, and that of an oxide of Al and Ti 1.5 eV too high. So a change in the barrier for electrons between insulators was no better than predicting none. "}, "run_times": ["r²SCAN and HSE06 on the channel's crystal in our DFT code (4 atoms): 11 s on 16 vCPUs (Intel Xeon).", "melt, quench and vibrations of the glass with PET-MAD, 6 runs (108 atoms): 1,157 to 1,258 s each on 4 vCPUs (Intel Xeon).", "r²SCAN relaxation of the glass in our DFT code, 6 runs (108 atoms): 94 to 515 s each on 16 vCPUs (AMD EPYC, Intel Xeon).", "levels of the glass in our DFT code, once with HSE06 and twice with dielectric-dependent PBE0, 6 runs (108 atoms): 250 to 481 s each on 16 vCPUs (AMD EPYC).", "melt and quench of the insulator on the channel with PET-MAD, 10 runs (285 atoms): 736 to 1,942 s each on 16 vCPUs (AMD EPYC, Intel Xeon).", "r²SCAN relaxation of the stack in our DFT code, 10 runs (375 atoms): 275 to 1,106 s each on 16 vCPUs (AMD EPYC, Intel Xeon)."]}